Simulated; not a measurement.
{"formula": "Sr3CaBi2O9", "space_group": "P-1", "property": "spin–orbit splittings at the band edges", "method": {"name": "r²SCAN with spin–orbit coupling", "program": "dft", "known_error": "In our tests on 11 semiconductors with no atom heavier than tellurium, r²SCAN's split-off energies were typically 5% under the measured ones (in Carrier and Wei, arXiv:cond-mat/0403409), while its gaps are usually too narrow, and its spin splittings have had only one test against measurement (Sakano et al., arXiv:1205.3005)."}, "notes": ["The bands, and so the gap, were made self-consistent with spin–orbit coupling, with no atom moved.", "The crystal has an inversion, which with time reversal keeps every level twofold, so no band's spins are split.", "Coordinates of k are in the reciprocal axes of the conventional cell.", "The remaining notes are on the crystal's structure and ground state.", "The gap in r²SCAN is typically 20 to 30% too narrow, by our tests."], "values": {"r²SCAN_gap_without_the_coupling_eV": 1.43, "r²SCAN_gap_with_the_coupling_eV": 1.46, "valence_top_at": "zone-boundary point k = (0, 0, 0.5)", "conduction_bottom_at": "Γ", "valence_spin_splitting_meV": 0, "valence_spin_splitting_coefficient_α_eV_Å": 0, "conduction_spin_splitting_meV": 0, "conduction_spin_splitting_coefficient_α_eV_Å": 0}, "structure": {"cell": {"a": 5.972, "b": 8.351, "c": 10.296, "alpha": 113.63, "beta": 106.68, "gamma": 90.54}, "sites": [["Sr", "2i", 0.1364, 0.4184, 0.3339], ["Sr", "2i", 0.1888, 0.9183, 0.3492], ["Sr", "2i", 0.4712, 0.2716, 0.0147], ["Ca", "2i", 0.3392, 0.3289, 0.6668], ["Bi", "1a", 0, 0, 0], ["Bi", "1c", 0, 0.5, 0], ["Bi", "2i", 0.3388, 0.8408, 0.6713], ["O", "2i", 0.0092, 0.815, 0.5199], ["O", "2i", 0.0084, 0.7924, 0.0692], ["O", "2i", 0.2078, 0.4716, 0.8659], ["O", "2i", 0.1984, 0.8675, 0.8569], ["O", "2i", 0.2847, 0.5755, 0.6197], ["O", "2i", 0.2879, 0.5397, 0.1805], ["O", "2i", 0.308, 0.1535, 0.1761], ["O", "2i", 0.4022, 0.1072, 0.7453], ["O", "2i", 0.498, 0.8077, 0.512]], "relaxed_in": "r²SCAN", "starting_structure": "a guess, made by putting other elements into another crystal's structure, and relaxing or resizing it with learned potentials"}, "ground_state": {"method": "r²SCAN", "program": "dft", "energy_above_hull_meV_per_atom": 0, "magnetic_order": "none"}, "notes_on_the_results": {"notes": ["Without the coupling, neither edge is a threefold level that lies clear of the other bands, so no split-off energy is given."]}, "run_times": {"this_property": ["r²SCAN+SOC single point with band energies (30 atoms, 36 k-points, with a search for the band edges over many further k-points): 52 s on 16 vCPUs (AMD EPYC)."]}}